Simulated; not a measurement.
{"formula": "Ba5Si3", "space_group": "P4/ncc", "property": "plasma frequency and Fermi velocity", "method": {"name": "r²SCAN", "program": "The DFT code and BoltzTraP2 26.3.1", "known_error": "In our tests on 28 metals, its plasma frequencies missed the measured ones by 13% in the median and were mostly too high, most of all in the magnets Fe and FeSn, at 1.7 and 2.6 times the measured."}, "notes": ["BoltzTraP2 interpolated the bands from 60 irreducible k-points. The sums over the Fermi surface are at 300 K, without spin–orbit coupling. The plasma frequency is Drude's, unscreened. All electrons are taken to have one mean free path λ, which isn't calculated. Correlations that make electrons heavier are left out.", "These are the figures of the magnetic order that is given, and can change much with that order."], "caution": "The crystal's structure or ground state is in some doubt; see the notes after the results.", "structure": {"origin_choice": 2, "cell": {"a": 8.51, "c": 16.574}, "sites": [["Ba", "4c", 0.25, 0.25, 0.2166], ["Ba", "16g", 0.0515, 0.5813, 0.1096], ["Si", "4c", 0.25, 0.25, 0.0099], ["Si", "8f", 0.1486, 0.8514, 0.25]], "relaxed_in": "r²SCAN", "starting_structure": "a measured one from the Crystallography Open Database"}, "values": {"plasma_frequency_eV": 1.27, "rms_fermi_velocity_1e5_m_per_s": 2.5, "resistivity_times_mean_free_path_1e-16_ohm_m2": 80.5, "lowest_plasma_frequency_eV": 0.71, "highest_plasma_frequency_eV": 1.47, "resistivity_times_mean_free_path_along_best_axis_1e-16_ohm_m2": 60.4, "resistivity_times_mean_free_path_along_worst_axis_1e-16_ohm_m2": 242, "spin_polarisation_of_current_percent": 33}, "ground_state": {"method": "r²SCAN", "program": "dft", "energy_above_hull_meV_per_atom": 13, "magnetic_order": "ferromagnetic", "kind_of_order_is_decided_in_this_method": false}, "notes_on_the_results": {"notes": ["The plasma frequency is 1.47 eV in the ab plane and 0.71 along c, with a root mean square of 1.27.", "The resistivity times λ is 60.4 × 10⁻¹⁶ Ω m² in the ab plane and 242 along c, with a harmonic mean of 80.5.", "The mean plasma frequency is 1.04 eV for the majority spin and 0.73 eV for the minority spin, which add in squares. In these sums the two spins have 0.28 and 0.09 states per eV and atom, with root-mean-square velocities of 2.33 and 2.95 × 10⁵ m/s. With one relaxation time, the current's spin polarisation is 33%, in favour of the majority spin.", "The remaining notes are on the crystal's structure and ground state.", "Learned potentials relaxed some other structures of this formula and put them higher, and DFT didn't calculate them, so one may still be lower.", "DFT often gives a metal weak moments that the real one lacks, so this one's may not be real."]}, "run_times": {"this_property": ["r²SCAN single point with band energies, 5 runs (32 atoms, 72 k-points, spin-polarised): from 47 s (bands at 15 k-points) to 4.2 min (bands at 320 k-points) on 16 vCPUs (AMD EPYC), summing to 12 min.", "BoltzTraP2, band interpolation and Boltzmann transport, 3 runs (32 atoms, 24 bands): from 2 s (30 irreducible k-points) to 3 s (15 irreducible k-points) on 4 vCPUs (Intel Xeon), summing to 7 s.", "Together these used 3.1 vCPU-hours."]}}